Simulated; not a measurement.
{"formula": "Y2O3", "space_group": "Ia-3", "property": "Seebeck coefficient against doping and temperature", "of": {"carriers": "electrons"}, "method": {"name": "Boltzmann equation at a constant relaxation time, on HSE06's bands with spin–orbit coupling, as our own script fitted them to its levels and r²SCAN's", "program": "Our DFT code and BoltzTraP2 26.3.1", "known_error": "In our only tests with gaps over 1 eV in r²SCAN, on three oxides and TiCoSb, whose gaps reach 2.2 eV, it fell short of all 14 measured coefficients, typically by a third."}, "notes": ["BoltzTraP2 interpolated the bands from 44 k-points that symmetry leaves distinct, and misses further points near the edges by about 2 meV.", "Each mass is that of one parabolic band with as many electrons and the same conductivity or Seebeck coefficient.", "While one sign of carrier conducts, the coefficient depends on how the relaxation time changes with energy, and not on its length. The second set of values has scattering in proportion to the density of states, which in doped crystals missed measurements by more, nearly always falling short, and sometimes had the wrong sign.", "The highest power factor is sought among the dopings of 10¹⁷ to 10²¹ per cm³ that give the coefficient the carriers' own sign, and leave the Fermi level within 0.5 eV of the gap.", "Doping only moves the Fermi level in the static crystal's bands, which is crude at 10²¹ per cm³. Phonon drag and polarons are left out, and whether the crystal can be so doped or so heated isn't calculated.", "The remaining notes are on the crystal's structure and ground state.", "The gap in r²SCAN is typically 20 to 30% too narrow, by our tests."], "caution": "Some of these results are doubtful; see the notes after them.", "values": {"net_doping_per_cm3": [1e+18, 1e+19, 1e+20, 1e+21], "seebeck_coefficient_microvolt_per_K": {"300 K": [-411, -220, -72, null], "600 K": [-502, -306, -131, -28], "900 K": [-558, -361, -176, -49]}, "seebeck_coefficient_with_scattering_by_density_of_states_microvolt_per_K": {"300 K": [-359, -174, -43, null], "600 K": [-449, -255, -86, 33], "900 K": [-501, -304, -123, 17]}, "conductivity_over_relaxation_time_1e18_per_ohm_m_s": {"300 K": [0.052, 0.51, 4.8, null], "600 K": [0.049, 0.49, 4.6, 28], "900 K": [0.045, 0.45, 4.2, 24]}, "fermi_level_above_the_conduction_band_bottom_eV": {"300 K": [-0.06, 0.01, 0.14, null], "600 K": [-0.17, -0.05, 0.12, 0.5], "900 K": [-0.31, -0.13, 0.09, 0.45]}, "conductivity_mass_in_electron_masses": {"300 K": [0.55, 0.55, 0.59, null], "600 K": [0.58, 0.58, 0.62, 1.0], "900 K": [0.62, 0.63, 0.66, 1.2]}, "seebeck_mass_in_electron_masses": {"300 K": [0.53, 0.53, 0.53, null], "600 K": [0.53, 0.54, 0.55, 0.47], "900 K": [0.55, 0.55, 0.56, 0.55]}, "highest_power_factor_over_relaxation_time_1e10_W_per_m_K2_s": {"300 K": 2.9, "600 K": 7.9, "900 K": 14}, "doping_at_that_power_factor_per_cm3": {"300 K": 3e+19, "600 K": 9e+19, "900 K": 2e+20}, "seebeck_coefficient_at_that_power_factor_microvolt_per_K": {"300 K": -131, "600 K": -138, "900 K": -145}, "gap_of_these_bands_eV": 5.65}, "structure": {"cell": {"a": 10.61}, "sites": [["Y", "8a", 0, 0, 0], ["Y", "24d", 0.2825, 0, 0.25], ["O", "48e", 0.0983, 0.1408, 0.6299]], "relaxed_in": "r²SCAN", "starting_structure": "a measured one from the Crystallography Open Database"}, "ground_state": {"method": "r²SCAN", "program": "our DFT code", "energy_above_hull_meV_per_atom": 0, "magnetic_order": "none"}, "notes_on_the_results": {"notes": ["The bands are r²SCAN's, corrected by a fit to HSE06's own levels at 33 k-points. Near the edges the fit misses a point that is left out of it by about 2 meV, on average.", "The bands have a gap of 5.65 eV, against a gap of 4.67 eV in r²SCAN with spin–orbit coupling.", "Within 0.3 eV of their bottom, the conduction bands have minima at Γ (one valley).", "A null Seebeck coefficient at one doping is where the Fermi level would lie over 0.5 eV beyond the gap, which wasn't calculated.", "The remaining notes are on the crystal's structure and ground state.", "Only estimates put some other structures of this formula higher, so one may still be lower. They rest partly on a stored DFT result in ABINIT's r²SCAN, shifted by a fit to the scale of our DFT code's r²SCAN, and partly on structures that a learned potential relaxed, and DFT didn't."]}, "run_times": {"this_property": ["Our DFT code, r²SCAN+SOC single point with band energies, 4 runs (40 atoms, 3×3×3 k-mesh): from 1.8 min (bands at 8 k-points) to 6.7 min (bands at 45 k-points) on 16 vCPUs, summing to 15 min.", "Gaussian-process model of a hybrid's correction to the bands, 3 runs: 2 s each on 4 vCPUs (Intel Xeon), summing to 6 s.", "Our DFT code, HSE06+SOC single point with band energies, 5 runs (40 atoms, 2×2×2 k-mesh, bands at 6 k-points, light settings): 5.5 to 14 min each on 32 vCPUs, summing to 43 min.", "BoltzTraP2, band interpolation and Boltzmann transport (40 atoms, 40 bands, 44 irreducible k-points): 8 s on 4 vCPUs (Intel Xeon).", "BoltzTraP2, band interpolation and search for valleys (40 atoms, 40 bands, 44 irreducible k-points): 3 s on 4 vCPUs (Intel Xeon).", "Together these used 27 vCPU-hours."]}}